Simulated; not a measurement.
{"formula": "BaRhGa3", "space_group": "Imma", "property": "electric field gradients and quadrupole couplings", "method": {"name": "r²SCAN", "program": "dft", "known_error": "In our tests on 74 crystals, 83 quadrupole couplings of various elements lay typically 10% from the measured ones, and within 25% four times in five, though small ones can be far off."}, "notes": ["The gradients are for atoms at rest. Vzz is the tensor's principal value of largest size. A coupling is the size of eQVzz/h, for the isotope's tabulated quadrupole moment Q (Stone, IAEA, INDC(NDS)-0833, 2021). A site's number counts its element's sites in the structure's order."], "caution": "Some of these results are doubtful; see the notes after them.", "structure": {"cell": {"a": 6.286, "b": 9.676, "c": 7.266}, "sites": [["Ba", "4e", 0, 0.25, 0.405], ["Rh", "4a", 0, 0, 0], ["Ga", "4e", 0, 0.25, 0.9174], ["Ga", "8g", 0.25, 0.5539, 0.25]], "relaxed_in": "r²SCAN", "starting_structure": "a calculated one from the Open Quantum Materials Database"}, "values": {"sites": {"Ba": {"Vzz_1e21_V_per_m2": 4.64, "asymmetry": 0.68, "isotope": "137Ba", "quadrupole_coupling_size_MHz": 26.5, "highest_NQR_line_MHz": 14.2}, "Rh": {"Vzz_1e21_V_per_m2": -5.35, "asymmetry": 0.75}, "Ga1": {"Vzz_1e21_V_per_m2": -10.7, "asymmetry": 0.25, "Vzz_axis": "along b", "isotope": "69Ga", "quadrupole_coupling_size_MHz": 44.2, "highest_NQR_line_MHz": 22.4}, "Ga2": {"Vzz_1e21_V_per_m2": -14.3, "asymmetry": 0.76, "Vzz_axis": "at 12° to its shortest bond (to Rh)", "isotope": "69Ga", "quadrupole_coupling_size_MHz": 59.2, "highest_NQR_line_MHz": 32.3}}}, "ground_state": {"method": "r²SCAN", "program": "dft", "energy_above_hull_meV_per_atom": 30, "magnetic_order": "none"}, "notes_on_the_results": {"notes": ["By Löwdin's projections, Ga1's p orbital along the axis of Vzz holds 0.79 electrons, and the two across it 0.66 each on average; Ga2's p orbital along the axis of Vzz holds 0.79 electrons, and the two across it 0.59 each on average. These counts move charge from anions to cations, so they compare only between sites with like neighbours, and to about 0.03 electron. In our tests an imbalance of under 0.2 electron followed the gradient poorly.", "At Ba and Rh, a coarser mesh of k-points may change the gradient by up to a quarter, or by 0.04 × 10²¹ V/m² where it is small."]}, "run_times": {"this_property": ["r²SCAN single point with electric field gradients, 2 runs (10 atoms): 20 s (10×10×10 k-mesh) and 25 s (1,728 k-points) on 16 vCPUs (AMD EPYC).", "r²SCAN single point (10 atoms, 384 k-points): 34 s on 4 vCPUs (AMD EPYC).", "Together these used 14 vCPU-minutes."]}}